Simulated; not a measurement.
{"formula": "Cr2GaC", "space_group": "P6_3/mmc", "property": "the elastic constants, and the bulk, shear and Young's moduli", "method": {"name": "small strains, starting from the crystal as relaxed in revPBE+D3", "program": "our DFT code", "run_in": "revPBE+D3", "as_run": ["Our DFT code strained the relaxed crystal, in revPBE+D3."], "in_general": "The cell is strained slightly along each independent direction, its atoms are relaxed, and the elastic constants are read from the stresses, in the ground state's own method and magnetic order. The moduli are Hill's means for a dense polycrystal at 0 K. They say how a perfect crystal gives at first, and nothing of when it yields or breaks. Our DFT code, VASP or ABINIT gives the forces and stresses, and our own scripts fit the constants to them. Outside our DFT code they also relax the atoms, and they correct VASP's stress for its cutoff."}, "notes": ["Our DFT code strained the relaxed crystal, in revPBE+D3."], "values": {"bulk_modulus_in_GPa": 190, "shear_modulus_in_GPa": 136, "Young's_modulus_in_GPa": 329}, "structure": {"cell": {"a": 2.829, "c": 12.395}, "sites": [["Cr", "4f", "1/3", "2/3", 0.5861], ["Ga", "2c", "1/3", "2/3", 0.25], ["C", "2a", 0, 0, 0]], "relaxed_in": "revPBE+D3", "starting_structure": "a calculated one from the Materials Project"}, "notes_on_the_results": {"notes": ["Elastic constants in GPa (atoms relaxed under strains of about 2%, x along a and y in the plane of a and b, averaged over magnetic domains): C₁₁ = 351, C₁₂ = 79.5, C₁₃ = 123, C₃₃ = 361, C₄₄ = 152.", "A polycrystal, by Hill's mean: bulk modulus 190 GPa, shear modulus 136 GPa, Young's modulus 329 GPa, Poisson's ratio 0.21."]}, "run_times": {"this_calculation": ["Our DFT code, revPBE+D3 relaxation in a fixed cell for the elastic constants, 7 runs (16 atoms, 1,716 k-points, spin-polarised): from 2.7 min (4 steps) to 5.5 min (5 steps) on 16 vCPUs, summing to 26 min."]}}